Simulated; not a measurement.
{"formula": "Sb2Se3", "space_group": "Pnma", "property": "the gap, split-off energies, and Rashba and valley splittings of an insulator", "method": {"name": "a study of the band edges with spin–orbit coupling, starting from the crystal as relaxed in r²SCAN+rVV10", "program": "dft", "settings": {"functional": "r2SCAN"}, "run_in": "r²SCAN with spin–orbit coupling", "as_run": ["The DFT code calculated the crystal again in r²SCAN with spin–orbit coupling, self-consistently and with no atom moved."], "in_general": "The DFT code finds the band edges self-consistently with spin–orbit coupling, on the ground state's structure. A Rashba or other linear coefficient is half the slope at which the spins' branches part, from where time reversal joins them. In r²SCAN, split-off energies lie typically 5% under the measurements in Carrier and Wei (arXiv:cond-mat/0403409). One giant Rashba splitting matches Sakano's photoemission (arXiv:1205.3005). The gaps are too narrow. The DFT code gives the levels and spins. Our own scripts take their differences and slopes, and take the crystal field out of a split-off energy by Hopfield's model."}, "notes": ["The DFT code calculated the crystal again in r²SCAN with spin–orbit coupling, self-consistently and with no atom moved.", "The crystal has an inversion, which with time reversal keeps every level twofold, so no band's spins are split."], "values": {"band_gap_with_spin–orbit_coupling_in_r²SCAN_in_eV": 1.04, "split-off_energy_of_the_valence_edge_in_r²SCAN_in_eV": null, "spin_splitting_at_the_valence_edge_in_r²SCAN_in_meV": 0, "linear_coefficient_of_the_valence_edge's_spin_splitting_in_r²SCAN_in_eV_Å": 0, "share_of_Rashba's_pattern_in_the_valence_edge's_spins_in_r²SCAN_in_%": 0, "share_of_the_valence_edge's_spins_on_one_axis_in_r²SCAN_in_%": null, "overall_share_of_the_valence_edge's_spins_on_one_axis_in_r²SCAN_in_%": null, "split-off_energy_of_the_conduction_edge_in_r²SCAN_in_eV": null, "spin_splitting_at_the_conduction_edge_in_r²SCAN_in_meV": 0, "linear_coefficient_of_the_conduction_edge's_spin_splitting_in_r²SCAN_in_eV_Å": 0, "share_of_Rashba's_pattern_in_the_conduction_edge's_spins_in_r²SCAN_in_%": 0, "share_of_the_conduction_edge's_spins_on_one_axis_in_r²SCAN_in_%": null, "overall_share_of_the_conduction_edge's_spins_on_one_axis_in_r²SCAN_in_%": null, "valley_splitting_of_the_valence_edge_in_r²SCAN_in_meV": 0}, "structure": {"cell": {"a": 12.01, "b": 3.989, "c": 11.599}, "sites": [["Sb", "4c", 0.0302, 0.25, 0.1708], ["Sb", "4c", 0.3551, 0.25, 0.9615], ["Se", "4c", 0.053, 0.25, 0.6287], ["Se", "4c", 0.2105, 0.25, 0.306], ["Se", "4c", 0.372, 0.25, 0.5541]], "relaxed_in": "r²SCAN+rVV10", "starting_structure": "a measured one from the Crystallography Open Database"}, "notes_on_the_results": {"notes": ["Band gap with the coupling: 1.04 eV, indirect, from a point near k = (0, 0, 0.18) to a point near k = (0, 0, 0.29), against 1.13 eV without it. At the valence edge's k-point the direct gap is only 32 meV wider. Here k is in the reciprocal axes of the conventional cell.", "Without the coupling, neither edge is a threefold level that lies clear of the other bands, so no split-off energy is given."]}, "run_times": {"this_calculation": ["r²SCAN single point (20 atoms, 20 k-points): 46 s on 4 vCPUs (Intel Xeon).", "r²SCAN single point (20 atoms, 84 k-points): 15 s on 16 vCPUs (Intel Xeon).", "r²SCAN single point with band energies, 3 runs (20 atoms, 20 k-points): from 21 s (bands at 35 k-points) to 61 s (bands at 59 k-points) on 16 vCPUs (Intel Xeon), summing to 1.9 min.", "r²SCAN+SOC single point with band energies (20 atoms, 20 k-points, with a search for the band edges over many further k-points): 72 min on 16 vCPUs (AMD EPYC).", "Together these used 20 vCPU-hours."]}}